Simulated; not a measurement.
{"step": "Si3H8* → SiH3SiH2* + SiH3*", "covered_by": "C6H6*, 3 in the cell, or 1.7 a nm²", "abbreviations": {"C6H6": "benzene, C6H6"}, "face": "C54-TiSi₂(111)", "about": "Part of a network of reactions for the thermal atomic layer deposition of TiSi2 on itself. The slab was cut from the crystal at rev-vdW-DF2's lattice (a = 4.805, b = 8.267, c = 8.541 Å), and is 6.9 Å thick, with its lowest 42% of atoms held and Si outermost. In rev-vdW-DF2 it had the lowest surface energy of 26 endings of 9 low-index faces that aren't polar, each in its smallest cell, at chemical potentials midway between those of the film's equilibria with its two neighbouring solids. In rev-vdW-DF2's tests of this slab with Cl, CO and an adatom, a finer k-mesh than the energies' moved an energy of adsorption by up to 0.01 eV (1.1%), a wider cell (where the site was the same) by 0.006 eV (0.5%), and more held layers by 0.04 eV (3.5%), where the percentages are of those energies' mean size. The film is taken to be this form of the crystal, though it may grow in another, or be amorphous.", "method": "Plane-wave PAW DFT in our DFT code. rev-vdW-DF2 made the structures and vibrations, from starts that learned potentials proposed, and r²SCAN+rVV10, optB88-vdW and RPBE are single points on those structures. optB88-vdW is close kin to rev-vdW-DF2, so their agreement shows little. RPBE has no dispersion, so it binds large fragments too weakly, to the slab and to each other. A star marks what is adsorbed. Energies are electronic, with no zero-point energy unless they say so. PET-MAD ran with D3 dispersion. The slab is Ti32Si64, with its lowest 40 atoms held, in a cell of 1.82 nm² by 25 Å, with a dipole correction. Its k-mesh is 2×2 shifted for structures and 2×2 shifted for energies, which are extrapolated from a Gaussian smearing of 0.2 eV. Each energy had a search for lower electronic states. rev-vdW-DF2's also tested for a magnet, and the other methods have spin only where it found one. In a bond or a structure the slab's atoms are marked (s) and the layer's (l), and z is from the slab's highest atom under the layer alone. Atoms count as bonded within 1.22 times the sum of their covalent radii plus 0.1 Å, and hollows of different stacking aren't told apart. Wavenumbers are with the slab held still, so by the reduced mass the stretch of a bond to one of its atoms is too low, by up to about half where that atom is much the lighter. The layer is held still too, so the stretch of a heavy atom's bond to one of its light atoms can be several times too low. The layer's copies are spectators, and whatever the equation names is added to them. Every structure has that same count, which stay whole on the slab but are arranged anew, and its energy is taken against the layer alone, as its own search arranged it, which needn't be the lowest way. What is added can squeeze the spectators into the rest of a small cell, which can cost more than on a wide face at this coverage. Only a metal atom that is added, bare or in a complex, may bond to spectators, and not if one of its ligands is their like. Any other bond to one counts as another species, and so as another step. Whether such a layer would form, or last at a process's temperature, isn't tested here. Each reactant and product is at its lowest found, in a cell of its own with the whole layer. But Si3H8* was sought by landing the free molecule, so a lower form may lie behind a barrier. A path may pass through such a form, and the values still count from the given one.", "the_layer_alone_in_rev-vdW-DF2": {"copies_by_their_bonds": {"no bond to the slab": 3}}, "search": "The learned potential PET-MAD began 18 scans and 40 guesses with the bonds half made, tried tops in 64 further arrangements of the spectators, and refined the lowest. DFT tried 2 of its lowest paths, and a lower one may exist. Moves between sites, of the spectators too, are taken to be faster than the step.", "known_errors": ["Against 15 barriers of small molecules on Ru, Rh, Ir and NiAl, derived from measurements (three are those of functionals that match molecular beams, one of them RPBE), the mean absolute error was 0.41 eV (46% of the mean size) in rev-vdW-DF2, 0.50 (55%) in r²SCAN+rVV10, 0.35 (39%) in optB88-vdW and 0.16 (18%) in RPBE. On average rev-vdW-DF2 put the 7 from the gas 0.56 eV (77%) too low, the 5 splittings on the surface 0.29 eV (31%) too low and the 3 recombinations 0.28 eV (22%) too high. In rev-vdW-DF2, 29 differences between them of over 0.2 eV (0.87 on average) were 58% off, and 86% had the right sign. So rev-vdW-DF2 missed our pass mark (0.2 eV and 25%, with differences under 50% off and 85% right in sign). RPBE met it. Trends between faces are barely tested. No measured case had a halogen, a precursor or a large ligand, or was on Mo or a silicide.", "That check is of clean faces. Among spectators only two values were checked, water's binding among O on Ru and CO's barrier to burning among O on Rh (with 0.44 of a layer, against the measured 0.5), and the mean absolute error was 0.18 eV (20% of the mean size) in rev-vdW-DF2, 0.33 (37%) in r²SCAN+rVV10, 0.18 (21%) in optB88-vdW and 0.27 (30%) in RPBE. These are too few for a pass.", "A lower arrangement may exist. A fragment that is no step's reactant has seldom had such a start.", "Of 161 random states and tops on covered faces, a search twice as long from another seed found one lower by over 0.1 eV for 29 (18%), by 1.12 eV at most, and only a higher one for 25. It found one for 1 of the 2 that had none.", "In 14 random cases with no spin in the narrower cells, VASP's r²SCAN+rVV10 gave the saddles' heights over their two ends within 0.008 eV of this program's on average (1.0% of their mean size), and 0.04 eV at worst."], "outcome": "The top is a saddle that was converged on DFT's forces, with a negative curvature along its mode. DFT relaxations from its two sides gave the structures before and after it. Those could stop at 0.05 eV/Å, so either may be a shelf and no true minimum.", "top_above_the_reactants_eV": {"covered": {"rev-vdW-DF2": 0.59, "r²SCAN+rVV10": 0.6, "optB88-vdW": 0.94, "RPBE": 0.85, "range": "0.35 eV, 47% of their mean size (0.35 eV without RPBE)"}, "clean": {"rev-vdW-DF2": 0.29, "r²SCAN+rVV10": 0.34, "optB88-vdW": 0.31, "RPBE": 0.31}}, "top_above_the_free_molecule_eV": {"covered": {"rev-vdW-DF2": -0.05, "r²SCAN+rVV10": 0.05, "optB88-vdW": 0.18, "RPBE": 1.35, "range": "1.40 eV, 344% of their mean size (0.23 eV without RPBE)", "signs": "differ"}, "clean": {"rev-vdW-DF2": -0.51, "r²SCAN+rVV10": -0.48, "optB88-vdW": -0.39, "RPBE": 0.73}}, "top_above_the_products_eV": {"covered": {"rev-vdW-DF2": 1.18, "r²SCAN+rVV10": 1.29, "optB88-vdW": 1.4, "RPBE": 1.2, "range": "0.22 eV, 17% of their mean size (0.22 eV without RPBE)"}, "clean": {"rev-vdW-DF2": 0.59, "r²SCAN+rVV10": 0.66, "optB88-vdW": 0.63, "RPBE": 0.79}}, "reaction_energy_eV": {"covered": {"rev-vdW-DF2": -0.59, "r²SCAN+rVV10": -0.69, "optB88-vdW": -0.46, "RPBE": -0.34, "range": "0.35 eV, 67% of their mean size (0.23 eV without RPBE)", "signs": "agree"}, "clean": {"rev-vdW-DF2": -0.29, "r²SCAN+rVV10": -0.32, "optB88-vdW": -0.32, "RPBE": -0.48}}, "rise_of_the_top_from_the_clean_face_eV": {"rev-vdW-DF2": 0.46, "r²SCAN+rVV10": 0.53, "optB88-vdW": 0.58, "RPBE": 0.62, "range": "0.16 eV, 29% of their mean size (0.12 eV without RPBE)", "signs": "agree"}, "entrance": "PET-MAD pressed the molecule through the layer onto the slab and lifted it off in several ways, and DFT relaxed only the highest point of the lowest one or two, with the height of its centre held and springs that keep its bonds from stretching far, which can raise it. A point whose layer then moved by over 0.8 Å is passed over, so the easiest way in may be lower. It lay 5.3 Å from the slab, and at -0.22 eV against the free molecule in rev-vdW-DF2. So no clear barrier over the gas was seen, but the potential may hide one further in. The layer moved by up to 0.7 Å in that relaxation, so a point further in may lie higher.", "rates": {"about": "By transition-state theory, at kT/h over the highest in free energy of the top and the two sides, with no tunnelling, diffusion or count of equivalent paths. Where two fragments meet, a constant is per site, and is to be multiplied by both coverages. The adsorbate's atoms vibrate harmonically on a rigid slab, with imaginary modes and those under 50 cm⁻¹ raised to that, which understates the entropy of what is loosely bound. They leave out the layer's own vibrations and the entropy of its arrangements.", "°C": [200, 300, 400], "forward": {"rev-vdW-DF2_zero_point_change_to_the_top_eV": -0.08, "rev-vdW-DF2_prefactor_over_the_top_at_300_°C_per_s": "1.6e+11", "log10_rate_constant_per_s": {"rev-vdW-DF2": [5.8, 6.7, 7.4], "r²SCAN+rVV10": [5.6, 6.6, 7.2], "optB88-vdW": [2.0, 3.6, 4.7], "RPBE": [3.0, 4.4, 5.4], "range": [3.8, 3.1, 2.7], "range_without_RPBE": [3.8, 3.1, 2.7]}}, "backward": {"rev-vdW-DF2_zero_point_change_to_the_top_eV": -0.07, "rev-vdW-DF2_prefactor_over_the_top_at_300_°C_per_s": "2.3e+12", "log10_rate_constant_per_s": {"rev-vdW-DF2": [0.6, 2.7, 4.1], "r²SCAN+rVV10": [-0.6, 1.7, 3.3], "optB88-vdW": [-1.8, 0.7, 2.4], "RPBE": [0.4, 2.5, 4.0], "range": [2.4, 2.0, 1.7], "range_without_RPBE": [2.4, 2.0, 1.7]}}, "from_the_gas": {"about": "Of an ideal gas that is trapped at every collision, and then either leaves or takes this step, on 15 sites a nm². It assumes a free way to where the path begins, which may be a ready hole in the layer, so the real chance may be orders of magnitude lower.", "collisions_per_site_and_s_at_10_Pa": [8400.0, 7600.0, 7000.0], "log10_chance_per_collision_if_the_way_in_is_free": {"rev-vdW-DF2": [-5.0, -5.1, -5.1], "r²SCAN+rVV10": [-6.0, -5.9, -5.8], "optB88-vdW": [-7.4, -7.1, -6.8], "RPBE": [-19.8, -17.3, -15.6], "range": [14.8, 12.2, 10.5], "range_without_RPBE": [2.4, 2.0, 1.7]}}}, "in_rev-vdW-DF2": {"apart": {"Si3H8*": "H to 1 Ti", "SiH3SiH2*": "Si to 1 Si and 1 Ti; H to 1 Ti", "SiH3*": "Si to 1 Si and 1 Ti; H to 1 Ti"}, "along_the_path": {"before": {"eV_against_the_top_on_the_structures_mesh": -0.54, "parting_Si5–Si8_Å": 2.43, "bonded": "Si to 2 Si and 2 Ti; H to 1 Ti (×3); Si to 1 Ti"}, "top": {"eV_against_the_top_on_the_structures_mesh": 0.0, "parting_Si5–Si8_Å": 3.27, "bonded": "Si to 2 Si and 2 Ti; H to 1 Ti (×3); Si to 1 Si and 1 Ti"}, "after": {"eV_against_the_top_on_the_structures_mesh": -0.48, "parting_Si5–Si8_Å": 3.94, "bonded": "Si to 2 Si and 2 Ti; H to 1 Ti (×3); Si to 1 Si and 1 Ti"}}, "at_the_top": {"bonds_to_the_slab_Å": {"Si5–Si(s)": [2.42, 2.42], "Si5–Ti(s)": [2.52, 2.75], "H6–Ti(s)": [1.86], "H7–Ti(s)": [1.88], "Si8–Ti(s)": [2.59], "Si8–Si(s)": [2.69], "H11–Ti(s)": [1.94]}, "own_bonds_Å": {"Si1–H2": 1.5, "Si1–H3": 1.5, "Si1–H4": 1.49, "Si1–Si5": 2.34, "Si5–H6": 1.74, "Si5–H7": 1.63, "Si8–H9": 1.51, "Si8–H10": 1.51, "Si8–H11": 1.61}, "bader_charge_e": -0.75, "bader_charges_e": {"Si1": 2.05, "Si5": 0.55, "Si8": 1.58}, "work_function_eV": {"the_layer_alone": 4.35, "with_it": 4.3}, "wavenumbers_cm-1": "118i 43 72 110 143 172 190 209 218 320 458 467 484 491 498 539 626 653 824 886 910 921 924 1136 1215 1301 1390 1406 2009 2047 2124 2137 2156", "to_the_nearest_spectators_Å": ["H9–H(l) 2.50", "H9–H(l) 2.60", "H10–H(l) 2.95"], "structure_Å": "Si1 0.00 0.00 3.04; H2 -0.90 -1.18 3.19; H3 -0.73 1.23 3.47; H4 1.20 -0.17 3.91; Si5 0.64 0.13 0.79; H6 1.57 1.60 0.91; H7 -0.33 -1.04 0.21; Si8 1.48 -2.90 1.65; H9 0.84 -3.90 2.59; H10 2.47 -2.17 2.53; H11 2.39 -3.91 0.78; Ti(s) -0.21 -0.81 -1.65; Ti(s) 1.41 1.81 -0.93; Si(s) 2.34 -0.59 -0.78; Si(s) -1.08 1.62 -0.07; Ti(s) 1.90 -3.10 -0.90; Si(s) -0.49 -3.59 -0.06; H(l) 1.48 -6.16 3.42; H(l) -1.67 -4.00 3.26; H(l) 5.31 -1.65 3.11"}}, "notes": ["Si3H8* is bound differently on the clean face (Si to 1 Si and 1 Ti; H to 1 Si and 1 Ti; H to 1 Ti), so the two faces' values are of unlike states.", "Some of the clean face's values are from a cell of another width.", "In RPBE the reactant lies above the free molecule at this structure, so barriers and rates from that state mean little there."], "doubts": ["Some of these results are doubtful; see the notes after them."], "notes_on_the_results": {"doubts": ["Si3H8* has a pose 0.30 eV lower in rev-vdW-DF2 that counts as broken, though its Si–H distance is only 1.91 Å, so its energy depends on where a bond is taken to end.", "In rev-vdW-DF2 2 of 6 starts of Si3H8* didn't stay as they were. The lowest of those became SiH3SiH2SiH2* + H*, 0.30 eV below the given state, which may be short-lived.", "On PET-MAD 18 of 56 starts of Si3H8* broke up, so it may split where it reaches the slab, as most of those starts put it in a ready hole in the layer. Its state is only the lowest that stayed whole.", "In rev-vdW-DF2 2 of 5 starts of Si3H8* on the clean face didn't stay as they were. The lowest of those became SiH3SiHSiH3* + H*, 0.03 eV above the given state, which may be short-lived.", "On PET-MAD 20 of 112 starts of Si3H8* on the clean face broke up, so it may split as it lands. Its state is only the lowest that stayed whole."]}, "run_times": ["a search for a fragment's layers with the learned potential PET-MAD (192 atoms): 5,663 s on 16 vCPUs (AMD EPYC).", "anneals by molecular dynamics, and relaxations with a learned potential, and not DFT (132 atoms): 143 s on one shared H100.", "relaxations with a learned potential, and not DFT (132 atoms): 3 s on one shared H100.", "rev-vdW-DF2 relaxation of a slab in our DFT code, 4 runs (132 atoms): 192 to 464 s each on 16 vCPUs (AMD EPYC).", "rev-vdW-DF2 single point on a slab in our DFT code, with a search for lower electronic states, 3 runs (132 to 143 atoms): 32 to 716 s each on 16 vCPUs (AMD EPYC, Intel Xeon).", "a search for a fragment's poses with the learned potential PET-MAD (107 atoms): 1,375 s on 16 vCPUs (AMD EPYC).", "a search for a step's saddles with the learned potential PET-MAD, 2 runs (107 to 143 atoms): 1,661 to 3,579 s each on 16 vCPUs (AMD EPYC, Intel Xeon).", "a search for a fragment's poses among spectators with the learned potential PET-MAD (143 atoms): 1,226 s on 16 vCPUs (Intel Xeon).", "rev-vdW-DF2 search for a saddle and its ends in our DFT code, with the learned potential PET-MAD choosing the steps (143 atoms): 1,521 s on 16 vCPUs (AMD EPYC).", "r²SCAN+rVV10 single point on a slab in our DFT code, with a search for lower electronic states, 2 runs (132 to 143 atoms): 161 to 192 s each on 16 vCPUs (AMD EPYC, Intel Xeon).", "optB88-vdW single point on a slab in our DFT code, with a search for lower electronic states, 2 runs (132 to 143 atoms): 42 to 52 s each on 16 vCPUs (AMD EPYC).", "RPBE single point on a slab in our DFT code, with a search for lower electronic states, 2 runs (132 to 143 atoms): 48 to 50 s each on 16 vCPUs (AMD EPYC, Intel Xeon).", "rev-vdW-DF2 force constants of an adsorbate by finite differences in our DFT code, 2 runs (143 atoms): 521 to 629 s each on 16 vCPUs (AMD EPYC)."]}